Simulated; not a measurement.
{"property": "hyperfine couplings of a paramagnetic defect, as ESR and ENDOR would see them", "host": "zircon, ZrSiO₄", "formula": "ZrSiO4", "defect": "La on a site of Zr next to a vacancy of O", "symbol": "La_Zr–v_O", "charge": 0, "spin_S": "1/2", "method": "Every coupling is calculated by DFT, and not measured, in the plane-wave PAW program VASP 6.6.1 (a patched build), with the tensors as in Szász, Hornos, Marsman and Gali (Phys. Rev. B 88, 075202). Each is under its method's name: the screened hybrid HSE06; DD-PBE0, an unscreened hybrid with a share of 1/ε∞ = 0.257 of exact exchange (with ε∞ from r²SCAN in our DFT code); the meta-GGA r²SCAN; or the GGA PBEsol. With less exact exchange a trapped carrier tends to spread further. The cell has 180 sites, on r²SCAN's lattice from our DFT code, with the Γ point alone, a cutoff of 400 eV and the PAW files La_GW, O, Si_GW and Zr_sv_GW. The starting structure and the spin came from an earlier search over sites, shapes and spins, in r²SCAN and HSE06 in our DFT code. HSE06 relaxed it at that spin, aiming at forces under 0.05 eV/Å. Each method was then made self-consistent at that one structure and spin, from HSE06's orbitals. The contact term includes VASP's perturbative term for the core's polarisation at O, which VASP finds with a GGA's potential in every method. It leaves out the frozen core's polarisation at La, Si and Zr. No quadrupole coupling is given for La, as the field gradient there depends too much on the PAW file or on spin–orbit coupling. The calculation is scalar-relativistic, with no spin–orbit coupling, and so has no g shift and no orbital term. It has no vibrations either. Nuclear spins, moments and abundances are from EasySpin's table, after Stone (IAEA INDC(NDS)-0658 and 0650).", "lab_check": "For nuclei other than transition-metal guests' own, the method passed its check against 73 measured couplings of 45 centres: HSE06's median error in a coupling's size was 7%, with 65 within 30%. DD-PBE0's was 7%, r²SCAN's 10% and PBEsol's 19%. HSE06's median error in 16 measured quadrupole couplings' sizes was 8%, and 58 of 71 centres had the point group of their source's model. Signs weren't checked, and many of the measured values were read from abstracts or from others' tables. Another 8 measured centres have no finished calculation.", "known_error": "In tests in HSE06 on a few centres, the largest coupling of the atom with the most spin changed by up to 7% in a cell twice as large (5 centres, in SiC, AlN, Si₃N₄ and HfO₂), by up to 3% with a higher cutoff and finer grids (9 centres), and by under 1% when relaxed further (10). In the first two of those tests, weaker couplings changed by up to 11% and 6%. All of those were at the Γ point. For five more centres in smaller cells of InGaZnO₄, In₂O₃ and ZnO, three of them at a mean-value point, the higher cutoff and finer grids changed none by over 4%. In narrower gaps the spin reaches further, and the errors are larger: for Se⁺ in Si, in PBEsol, 512 sites on a mesh changed the nearest Si's coupling by about 20%, and a weaker one by over a factor of two. Each PAW file was tested on a few small radicals or free ions, against all-electron X2C in PySCF in the same functional, with the coupling's operator by our own code. Each isotope below has VASP's error in a for the worst test with s-like spin, and for the worst with pure p or d spin, whose a comes from polarisation alone, where there was such a test. Those errors are percentages of the all-electron HSE06 value, and a positive one lies on the side away from zero. With p or d spin, much of r²SCAN's and PBEsol's difference from HSE06 in a is this error in the core's treatment, so b and the atoms' spins compare the functionals more fairly. The field gradients weren't tested in that way. Quadrupole couplings of B, Zn, Ga, Ge and In may be somewhat off. Searching 61 defects again, with three times the random moves, found a lower state at 7 of their 183 stable charges (4%).", "definitions": "Couplings are for H = S·A·I, with the state's whole spin S, and include the sign of the isotope's magnetic moment. The isotropic part a is the contact term. The axial part b is half of the dipolar principal value of largest size, so an axial tensor has a + 2b along its axis and a − b across it. At g = 2, 28.0 MHz splits a line by 1 mT. Vzz is the electric field gradient's principal value of largest size, and η is |Vxx − Vyy|/|Vzz|. In the methods other than HSE06, b and Vzz are from the principal values whose axes lie nearest to HSE06's. An atom's spin is the net spin, in electrons, of all the space that is nearer to it than to any other atom, so a vacancy's is shared among its neighbours. The parts by angular momentum are those within its PAW sphere, which misses much of a diffuse orbital and can take in some of a neighbour's. Places are in Å from the defect's middle. They and the axes are in the Cartesian frame of the primitive cell below. A small v is a vacancy.", "notes": ["In the search this charge was never the lowest, at any Fermi level in the gap, so it would be seen only out of equilibrium, as after light or irradiation.", "A small a of Zr is rough, and wasn't used in finding the point group. The couplings were calculated with VASP's fine grid doubled. "], "structure_in_HSE06": {"in_words": "One La lies on an 8-fold site of Zr, with 7 O at 2.31 to 2.45 Å. A 3-fold site of O is empty, 2.08 Å from the La.", "atoms_as_element_x_y_z_spin": ["La 0.00 -1.02 -0.20 0.07", "Si 0.00 2.27 1.30 0.55", "O 0.00 -3.30 0.15 0.00", "O 2.28 -1.06 -0.60 0.00", "O -2.28 -1.05 -0.60 0.00", "O 0.00 3.39 0.14 0.09", "O -1.29 -1.02 1.86 0.01", "O 1.28 -1.02 1.86 0.01", "O 0.00 0.27 -2.27 0.01", "Zr 0.00 2.34 -1.86 0.05", "O 0.00 -2.31 -2.28 0.00", "O -1.22 2.25 2.35 0.06", "O 1.23 2.25 2.36 0.06", "O 2.04 2.17 -1.29 0.02", "O -2.04 2.18 -1.29 0.02"]}, "spin_on_all_atoms_by_element": {"HSE06": {"La": 0.07, "O": 0.31, "Si": 0.55, "Zr": 0.07}, "DD-PBE0": {"La": 0.07, "O": 0.31, "Si": 0.55, "Zr": 0.06}, "r²SCAN": {"La": 0.07, "O": 0.31, "Si": 0.55, "Zr": 0.07}, "PBEsol": {"La": 0.08, "O": 0.33, "Si": 0.51, "Zr": 0.08}}, "isotopes": {"¹³⁹La": {"I": "7/2", "γ/2π_MHz/T": 6.061, "Q_barn": 0.2, "natural_abundance_percent": 99.91, "tests_on_radicals": {"with pure d spin": "none", "with s-like spin": {"all_electron_a_in_HSE06_MHz": 2920, "VASP's_error_percent": {"HSE06": -8, "r²SCAN": -11, "PBEsol": -17}}, "VASP's_error_in_b_in_HSE06_percent": -2}}, "²⁹Si": {"I": "1/2", "γ/2π_MHz/T": -8.465, "natural_abundance_percent": 4.6832, "tests_on_radicals": {"with s-like spin": {"all_electron_a_in_HSE06_MHz": -416, "VASP's_error_percent": {"HSE06": 1, "r²SCAN": -5, "PBEsol": 2}}, "with pure p spin": {"all_electron_a_in_HSE06_MHz": -145, "VASP's_error_percent": {"HSE06": 3, "r²SCAN": -15, "PBEsol": 8}}, "VASP's_error_in_b_in_HSE06_percent": -1}}, "¹⁷O": {"I": "5/2", "γ/2π_MHz/T": -5.774, "Q_barn": -0.0256, "natural_abundance_percent": 0.038, "tests_on_radicals": {"with s-like spin": {"all_electron_a_in_HSE06_MHz": -275, "VASP's_error_percent": {"HSE06": 3, "r²SCAN": 15, "PBEsol": 6}}, "with pure p spin": {"all_electron_a_in_HSE06_MHz": -58.8, "VASP's_error_percent": {"HSE06": 5, "r²SCAN": 69, "PBEsol": 19}}, "VASP's_error_in_b_in_HSE06_percent": 2}}, "⁹¹Zr": {"I": "5/2", "γ/2π_MHz/T": -3.975, "Q_barn": -0.176, "natural_abundance_percent": 11.22, "tests_on_radicals": {"with pure d spin": {"all_electron_a_in_HSE06_MHz": 241, "VASP's_error_percent": {"HSE06": 16, "r²SCAN": 58}}, "with s-like spin": {"all_electron_a_in_HSE06_MHz": -255, "VASP's_error_percent": {"HSE06": -12, "r²SCAN": -9, "PBEsol": -10}}, "VASP's_error_in_b_in_HSE06_percent": 0}}}, "about_the_shells": "No symmetry was imposed on the runs. The approximate point group has those of the crystal's operations that keep the nearby atoms within 0.07 Å (0.2 Å in a flexible network, if its bonds match), and the main spins and their couplings within 15%, in HSE06 or on a mesh if one was run. Spins and tensors are averaged over it, since the supercell and its k-point often have less symmetry than the defect. Where they split like nuclei by more than that, the group found is too low. A shell is the nuclei of one element that lie about as far from the defect's middle and whose principal values match within about 5% of the largest, by symmetry or by chance. Its values are their mean, and its place, neighbours and axis are those of one of them. Only the defect's own atoms, those with the most spin and the most strongly coupled are given, and none that lies nearly as close to the defect's image in the next cell. The values are for one frozen structure, whose spin can be gathered on fewer atoms than ESR finds. A real centre that hops or tunnels between like distortions shows their average, and one on another of the host's sites may differ.", "approximate_point_group": "Cs", "shells": [{"nucleus": "¹³⁹La", "count": 1, "role": "the defect's own", "place_Å": "0.00 -1.02 -0.20", "from_the_nearest_atom_with_the_most_spin_Å": 3.62, "neighbours": "7 O at 2.31 to 2.45 Å", "spin_on_each_atom": {"HSE06": 0.075, "DD-PBE0": 0.075, "r²SCAN": 0.074, "PBEsol": 0.078}, "spin_in_its_sphere_in_HSE06": {"s": 0.003, "p": 0.011, "d": 0.011, "f": 0.003}, "isotropic_a_MHz": {"HSE06": 104, "DD-PBE0": 104, "r²SCAN": 120, "PBEsol": 102}, "axial_b_MHz": {"HSE06": 25.8, "DD-PBE0": 26.0, "r²SCAN": 28.0, "PBEsol": 26.1}, "principal_values_in_HSE06_MHz": [155, 78.9, 77.3], "axis_of_b_in_HSE06": "0.00 0.95 0.31"}, {"nucleus": "²⁹Si", "count": 1, "role": "the one with the most spin in HSE06", "place_Å": "0.00 2.27 1.30", "neighbours": "3 O at 1.61 to 1.62 Å", "spin_on_each_atom": {"HSE06": 0.548, "DD-PBE0": 0.548, "r²SCAN": 0.543, "PBEsol": 0.507}, "spin_in_its_sphere_in_HSE06": {"s": 0.059, "p": 0.117, "d": 0.028}, "isotropic_a_MHz": {"HSE06": -524, "DD-PBE0": -525, "r²SCAN": -545, "PBEsol": -492}, "axial_b_MHz": {"HSE06": -42.9, "DD-PBE0": -43.0, "r²SCAN": -42.7, "PBEsol": -38.7}, "principal_values_in_HSE06_MHz": [-610, -482, -481], "axis_of_b_in_HSE06": "0.00 0.84 0.54"}, {"nucleus": "¹⁷O", "count": 1, "place_Å": "0.00 3.39 0.14", "from_the_nearest_atom_with_the_most_spin_Å": 1.61, "neighbours": "1 Si at 1.61 Å and 2 Zr at 2.22 to 2.26 Å", "spin_on_each_atom": {"HSE06": 0.088, "DD-PBE0": 0.088, "r²SCAN": 0.088, "PBEsol": 0.088}, "spin_in_its_sphere_in_HSE06": {"s": 0.006, "p": 0.063}, "isotropic_a_MHz": {"HSE06": -54.8, "DD-PBE0": -55.0, "r²SCAN": -58.0, "PBEsol": -48.7}, "core's_part_of_a_in_HSE06_MHz": 10.3, "axial_b_MHz": {"HSE06": -14.1, "DD-PBE0": -14.2, "r²SCAN": -14.4, "PBEsol": -13.6}, "principal_values_in_HSE06_MHz": [-83.0, -41.3, -40.0], "axis_of_b_in_HSE06": "0.00 0.99 -0.13", "quadrupole_coupling_eQVzz/h_MHz": {"HSE06": 3.48, "DD-PBE0": 3.47, "r²SCAN": 3.26, "PBEsol": 3.21}, "η_in_HSE06": 0.85}, {"nucleus": "¹⁷O", "count": 2, "place_Å": "-1.22 2.25 2.35", "from_the_nearest_atom_with_the_most_spin_Å": 1.61, "neighbours": "1 Si at 1.61 Å and 2 Zr at 2.15 to 2.31 Å", "spin_on_each_atom": {"HSE06": 0.058, "DD-PBE0": 0.058, "r²SCAN": 0.059, "PBEsol": 0.059}, "spin_in_its_sphere_in_HSE06": {"s": 0.004, "p": 0.045}, "isotropic_a_MHz": {"HSE06": -32.1, "DD-PBE0": -32.2, "r²SCAN": -34.7, "PBEsol": -28.3}, "core's_part_of_a_in_HSE06_MHz": 7.59, "axial_b_MHz": {"HSE06": -9.88, "DD-PBE0": -9.93, "r²SCAN": -10.2, "PBEsol": -9.54}, "principal_values_in_HSE06_MHz": [-51.9, -22.5, -22.0], "axis_of_b_in_HSE06": "-0.30 0.58 0.75", "quadrupole_coupling_eQVzz/h_MHz": {"HSE06": -3.01, "DD-PBE0": -3.01, "r²SCAN": -2.83, "PBEsol": -2.77}, "η_in_HSE06": 0.66}, {"nucleus": "⁹¹Zr", "count": 1, "place_Å": "-0.01 5.58 -0.22", "from_the_nearest_atom_with_the_most_spin_Å": 3.64, "neighbours": "8 O at 2.10 to 2.28 Å", "spin_on_each_atom": {"HSE06": 0.011, "DD-PBE0": 0.01, "r²SCAN": 0.011, "PBEsol": 0.013}, "spin_in_its_sphere_in_HSE06": {"s": 0.003, "p": 0.001, "d": 0.007}, "isotropic_a_MHz": {"HSE06": -15.9, "DD-PBE0": -15.8, "r²SCAN": -15.1, "PBEsol": -17.0}, "axial_b_MHz": {"HSE06": -2.33, "DD-PBE0": -2.32, "r²SCAN": -2.36, "PBEsol": -2.65}, "principal_values_in_HSE06_MHz": [-20.5, -13.6, -13.5], "axis_of_b_in_HSE06": "0.00 1.00 -0.09", "quadrupole_coupling_eQVzz/h_MHz": {"HSE06": 24.2, "DD-PBE0": 24.3, "r²SCAN": 24.3, "PBEsol": 24.5}, "η_in_HSE06": 0.6}, {"nucleus": "¹⁷O", "count": 2, "place_Å": "2.04 2.17 -1.29", "from_the_nearest_atom_with_the_most_spin_Å": 3.3, "neighbours": "1 Si at 1.63 Å and 2 Zr at 2.13 to 2.34 Å", "spin_on_each_atom": {"HSE06": 0.021, "DD-PBE0": 0.021, "r²SCAN": 0.021, "PBEsol": 0.022}, "spin_in_its_sphere_in_HSE06": {"s": 0.001, "p": 0.007}, "isotropic_a_MHz": {"HSE06": -4.09, "DD-PBE0": -4.12, "r²SCAN": -5.06, "PBEsol": -3.46}, "core's_part_of_a_in_HSE06_MHz": 1.2, "axial_b_MHz": {"HSE06": -1.75, "DD-PBE0": -1.76, "r²SCAN": -2.02, "PBEsol": -1.82}, "principal_values_in_HSE06_MHz": [-7.59, -2.42, -2.26], "axis_of_b_in_HSE06": "-0.51 -0.50 0.70", "quadrupole_coupling_eQVzz/h_MHz": {"HSE06": -2.96, "DD-PBE0": -2.96, "r²SCAN": -2.77, "PBEsol": -2.67}, "η_in_HSE06": 0.91}, {"nucleus": "¹⁷O", "count": 1, "place_Å": "0.00 -3.30 0.15", "from_the_nearest_atom_with_the_most_spin_Å": 5.7, "neighbours": "1 Si at 1.61 Å, 1 Zr at 2.18 Å and 1 La at 2.31 Å", "spin_on_each_atom": {"HSE06": 0.004, "DD-PBE0": 0.004, "r²SCAN": 0.005, "PBEsol": 0.005}, "spin_in_its_sphere_in_HSE06": {"s": 0.001, "p": 0.003}, "isotropic_a_MHz": {"HSE06": -6.03, "DD-PBE0": -6.04, "r²SCAN": -6.66, "PBEsol": -6.69}, "core's_part_of_a_in_HSE06_MHz": 0.43, "axial_b_MHz": {"HSE06": -0.71, "DD-PBE0": -0.71, "r²SCAN": -0.81, "PBEsol": -0.83}, "principal_values_in_HSE06_MHz": [-7.45, -5.33, -5.31], "axis_of_b_in_HSE06": "0.00 1.00 -0.06", "quadrupole_coupling_eQVzz/h_MHz": {"HSE06": -2.81, "DD-PBE0": -2.81, "r²SCAN": -2.66, "PBEsol": -2.58}, "η_in_HSE06": 0.48}, {"nucleus": "⁹¹Zr", "count": 1, "place_Å": "0.00 2.34 -1.86", "from_the_nearest_atom_with_the_most_spin_Å": 3.17, "neighbours": "7 O at 2.06 to 2.26 Å", "spin_on_each_atom": {"HSE06": 0.048, "DD-PBE0": 0.048, "r²SCAN": 0.048, "PBEsol": 0.059}, "spin_in_its_sphere_in_HSE06": {"s": 0.001, "p": 0.001, "d": 0.016}, "isotropic_a_MHz": {"HSE06": 4.19, "DD-PBE0": 4.99, "r²SCAN": 5.47, "PBEsol": 3.14}, "axial_b_MHz": {"HSE06": -2.76, "DD-PBE0": -2.74, "r²SCAN": -2.8, "PBEsol": -3.4}, "principal_values_in_HSE06_MHz": [7.33, 6.56, -1.32], "axis_of_b_in_HSE06": "0.00 -0.70 0.72", "quadrupole_coupling_eQVzz/h_MHz": {"HSE06": -46.2, "DD-PBE0": -46.3, "r²SCAN": -46.7, "PBEsol": -44.2}, "η_in_HSE06": 0.14}], "agreement_between_methods": {"about": "Each is against HSE06. The overlap is 1 − Σ|s − s′|/Σ(|s| + |s′|) over all atoms, and is 1 where their spins are the same. The counts and the mean are over the shells above that have a principal value of 5 MHz or more in HSE06, and the mean is of the changes' sizes, in the principal value whose axis lies nearest to that of HSE06's largest. DD-PBE0 has nearly HSE06's share of exact exchange in this host, so their agreement is little test.", "DD-PBE0": {"overlap_of_the_atoms'_spins": 1.0, "shells_with_the_same_sign_of_a": "8 of 8", "same_strongest_shell": true, "mean_change_in_the_largest_principal_value_percent": 2}, "r²SCAN": {"overlap_of_the_atoms'_spins": 0.99, "shells_with_the_same_sign_of_a": "8 of 8", "same_strongest_shell": true, "mean_change_in_the_largest_principal_value_percent": 10}, "PBEsol": {"overlap_of_the_atoms'_spins": 0.96, "shells_with_the_same_sign_of_a": "8 of 8", "same_strongest_shell": true, "mean_change_in_the_largest_principal_value_percent": 7}}, "host_crystal": {"space_group": "I4_1/amd", "primitive_cell_Å": ["3.3114 3.3114 2.9940", "-3.3114 -3.3114 2.9940", "3.3114 -3.3114 -2.9940"], "supercell_matrix": [[-3, -2, -2], [2, 0, -1], [0, -1, 2]], "nearest_image_Å": 13.8}, "run_times": ["a rough start in PBEsol or PBEsol+U, an HSE06 relaxation, and the couplings in HSE06 and then in the three other methods, in VASP (179 atoms): 17,649 s on 16 vCPUs (AMD EPYC)."]}